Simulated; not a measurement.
{"formula": "TiO2", "space_group": "I4_1/amd", "property": "core-level binding energy in X-ray photoemission", "of": {"line": "Ti 2p3/2"}, "method": {"name": "HSE06 without the valence electrons' spin–orbit coupling, with a core electron taken out of one atom in a supercell of 54 atoms, and the valence electrons relaxed (ΔSCF)", "program": "dft", "known_error": "In our tests without moments, this calculation in HSE06 missed 25 measured lines of B to Ti by 0.45 eV on average, mostly on the low side."}, "notes": ["The hole leaves the supercell charged. The DFT code adds 0.41 eV for its periodic images, with the electrons' permittivity of 5.7 to 6.2 that it gives in r²SCAN.", "Counted from the valence band's top, an energy tells as much of that top as of the atom's charge, and a spectrum that is counted from the Fermi level would lie higher.", "The energies are the calculation's own, with no measured line to set their scale. In the supercell, the DFT code's search for a lower state of the electrons was off. Satellites, vibrations and surfaces are left out.", "The remaining notes are on the crystal's structure and ground state.", "The gap in r²SCAN is typically 20 to 30% too narrow, by our tests."], "values": {"binding_energy_from_the_valence_band_top_eV": 455.28, "counted_from": "the valence band's top"}, "structure": {"origin_choice": 2, "cell": {"a": 3.778, "c": 9.583}, "sites": [["Ti", "4a", 0, 0.75, 0.125], ["O", "8e", 0, 0.25, 0.0823]], "relaxed_in": "r²SCAN", "starting_structure": "a measured one from the Crystallography Open Database"}, "ground_state": {"method": "r²SCAN", "program": "dft", "energy_above_hull_meV_per_atom": 0, "magnetic_order": "none"}, "notes_on_the_results": {"notes": ["The same calculation in plain r²SCAN gives 458.08 eV. Part of that difference is the core's own, and alike in all of the element's crystals.", "The energies include +0.05 eV, by which a finer search of the k-points moves their zero in the ground state's own functional."]}, "run_times": {"this_property": ["HSE06 single point (6 atoms, 72 k-points): 6 s on 16 vCPUs (AMD EPYC).", "r²SCAN DFPT permittivity and Born charges with their ground state (6 atoms, 243 k-points, 243-point k-mesh for the density and further k-points of its own for the field's response): 7 s on 4 vCPUs (AMD EPYC).", "pydefect, image-charge correction: 2 s on 4 vCPUs (AMD EPYC).", "HSE06 ΔSCF core-level binding energy from a ground state and a spin-polarised core-hole run (54 atoms, 2×2×2 k-mesh): 8.1 min on 16 vCPUs (AMD EPYC).", "r²SCAN single point (6 atoms, 72 k-points): 4 s on 4 vCPUs (AMD EPYC).", "r²SCAN ΔSCF core-level binding energy from a ground state and a spin-polarised core-hole run (54 atoms, 2×2×2 k-mesh): 30 s on 16 vCPUs (AMD EPYC).", "Together these used 2.3 vCPU-hours."]}}